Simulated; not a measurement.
{"material": "A free film of monoclinic (P2₁/c) HfO2 with (100) faces, 6 layers of cations thick, at its crystal's own lattice, with 4 × (H2O taken up) on each face of the cell", "series": ["A free film of HfO2 with faces that come from the fluorite cube's {100}, 6 layers of cations thick, at its crystal's own lattice, with 4 × (H2O taken up) on each face of the cell. What changes is the phase and its face.", "A free film of monoclinic (P2₁/c) HfO2 with (100) faces, 6 layers of cations thick, at its crystal's own lattice, with both faces ended alike. What changes is the ending.", "A free film of monoclinic (P2₁/c) HfO2 with (100) faces, 6 layers of cations thick, at its crystal's own lattice, with n × (H2O taken up) on each face of the cell. What changes is the number n.", "A free film of a compound in the phase monoclinic (P2₁/c) with (100) faces, 6 layers of cations thick, at its crystal's own lattice, with 4 × (H2O taken up) on each face of the cell. What changes is the compound."], "method": "Plane-wave PAW DFT in VASP 6.6.1, with static nuclei and a 600 eV cutoff, on a neutral periodic film of Hf12O32H16 with 14 Å of vacuum and a dipole correction. It was cut from the crystal's r²SCAN+rVV10 structure (indexed on a cell of 5.087, 5.183 and 5.249 Å at 90.0°, 99.3° and 90.0°), with a face of 5.183 × 5.249 Å at 90.0°. Energies are on a 2×2 k-mesh that is shifted off Γ. Levels are on a 2×2 one with Γ, which can miss a band's edge, and so are HSE06's energies, as differences from r²SCAN+rVV10's. One-shot HSE06 is HSE06's energy and levels on r²SCAN+rVV10's orbitals, without self-consistency. There is no vibrational energy, substrate or electrode. The learned potential PET-MAD, with an electrostatic term of ours, relaxed 1124 arrangements of a face on 2 cuts of the crystal, with the inside held, and then 64 whole films. It also relaxed 2 starts made from the forms that like films take at another thickness or strain, in a smaller cell or in a like compound. With steps from PET-MAD, r²SCAN+rVV10 relaxed 6 structures, and this is the lowest that keeps the phase. The others ended +0.03, +0.25, +0.25, +0.27 and +0.30 eV from it. No larger cell was searched, and no other phase unless this film or a like one fell into it. Every atom was free, with no symmetry. The other functionals' values are single points on that structure and on its crystal's. By our own marks, a film keeps its phase if at most a twentieth of its middle layers' bonds break, as few are new, and as vectors they lie within 0.42 Å of the crystal's on average. A bond that moves by over 1.2 Å counts as broken.", "known_errors": ["r²SCAN+rVV10's adsorption energies of water, with no vibrations, against 10 heats measured on oxides' powders: 39% off on average (our mark is 25%), and 10 are too large in size; the changes between them are 59% off (mark 50%), and 26 of 33 go the right way. This missed our marks.", "r²SCAN+rVV10's adsorption energies of water and ammonia, with no vibrations, against 6 from thermal desorption off single faces of TiO2 and MgO: 24% off on average (our mark is 25%), and 5 are too large in size; the changes between them are 40% off (mark 50%), and 6 of 6 go the right way. This met our marks.", "r²SCAN+rVV10's surface energies with water, against 7 measured on powders: 62% off on average (our mark is 25%), and 0 are too large in size; the changes between them are 92% off (mark 50%), and 13 of 17 go the right way. This missed our marks.", "The crystals' ionisation energies in HSE06, one-shot or self-consistent, against 9 from photoemission on oxides and GaN: 7% off on average (our mark is 10%), and 3 are too large in size; the changes between them are 71% off (mark 50%), and 24 of 27 go the right way. This missed our marks.", "A search with twice the effort, from another seed, found a lower form, by over 0.02 J/m², in 3 of 34 films with an ending or moved ions that keep their phase. The largest gain was 0.09 J/m², or 8% of their mean surface energy.", "The records give the forms so found, but a film with no such start may have missed as much.", "With hydrogen on the faces, the levels depend on which of several nearly tied arrangements is lowest. In 33 of our first 94 watered films with several forms, those within 0.1 eV of each other differed by over 0.5 eV in the vacuum's step, and by up to 1.9 eV, or 30% of an ionisation energy.", "In PBEsol, Quantum ESPRESSO's energies for each area differ from VASP's by 1.1% on average, in 82 of our bare films.", "On average over the 348 of our bare HfO2 films that had both, one-shot HSE06 differs from self-consistent HSE06 by 0.3% in the energy for each area, +0.05 eV (+0.6%) in the ionisation energy and +0.13 eV (+2.5%) in the gap.", "Another code, our DFT code, with its own PAW files, puts the polar, antipolar and tetragonal crystals' r²SCAN+rVV10 energies over the monoclinic's within 2.1 meV per cation of VASP's, and within 3.5%."], "doubts": ["Some of these results are doubtful; see the notes after them."], "thickness_at_the_crystal's_density_nm": 1.51, "r²SCAN+rVV10_phase": "Of the 44 bonds that its middle has as cut, it has broken 0, and it has made 0 new. As vectors they lie 0.02 Å from the crystal's. The coordination there is 6.7. So it keeps its phase.", "energies": {"about": "The film's energy over that of its crystal and the gases, for the area of its two faces, so it's their mean. The cell takes up 8 H2O, as free molecules at 0 K.", "surface_energy_J_per_m2": {"r²SCAN+rVV10": -1.045, "r²SCAN": -0.958, "PBEsol": -1.046, "LDA": -1.721, "one-shot HSE06": -0.689, "HSE06": -0.704}, "the_compound's_usual_phase": "monoclinic (P2₁/c)", "the_film's_energy_over_that_phase's_crystal_and_the_gases_meV_per_cation": {"r²SCAN+rVV10": -295.6, "r²SCAN": -271.2, "PBEsol": -295.9, "LDA": -486.9, "one-shot HSE06": -195.0, "HSE06": -199.2}, "coverage": "14.70 × (H2O taken up) per nm²", "energy_of_the_change_from_the_bare_film_eV": {"for": "each (H2O taken up)", "r²SCAN+rVV10": -1.378, "r²SCAN": -1.241, "PBEsol": -1.214, "LDA": -1.594, "one-shot HSE06": -1.068, "HSE06": -1.072, "methods_agree_on_the_sign": "yes"}}, "r²SCAN+rVV10_stress": {"about": "The film's stress beyond its crystal's, as the mean of its two faces. It's positive where a face would shrink, and x is along the cell's first axis.", "surface_stress_N_per_m": {"xx": 0.12, "yy": -2.69, "xy": 0.01}}, "levels_eV": {"the_top's_vacuum_over_the_bottom's": {"r²SCAN+rVV10": 0.0, "r²SCAN": 0.0, "PBEsol": 0.0, "LDA": 0.0, "HSE06": 0.0}, "about_the_edges": "Against the vacuum beside each face. The film's own edges are its last filled and first empty levels, wherever in the film they lie. The crystal's edges are those of the bulk, placed by the mean potential at the middle layers' cations, so they leave out surface states and confinement.", "the_film's_own_edges": {"r²SCAN+rVV10": {"top": {"ionisation_energy": 6.76, "electron_affinity": 2.17}, "bottom": {"ionisation_energy": 6.75, "electron_affinity": 2.16}, "gap": 4.59}, "one-shot HSE06": {"top": {"ionisation_energy": 7.5, "electron_affinity": 1.69}, "bottom": {"ionisation_energy": 7.5, "electron_affinity": 1.69}, "gap": 5.81}, "HSE06": {"top": {"ionisation_energy": 7.5, "electron_affinity": 1.79}, "bottom": {"ionisation_energy": 7.5, "electron_affinity": 1.79}, "gap": 5.71}}, "the_crystal's_edges": {"r²SCAN+rVV10": {"top": {"ionisation_energy": 6.87, "electron_affinity": 2.32}, "bottom": {"ionisation_energy": 6.87, "electron_affinity": 2.32}, "gap": 4.55}, "one-shot HSE06": {"top": {"ionisation_energy": 7.61, "electron_affinity": 1.86}, "bottom": {"ionisation_energy": 7.61, "electron_affinity": 1.85}, "gap": 5.76}, "HSE06": {"top": {"ionisation_energy": 7.62, "electron_affinity": 1.96}, "bottom": {"ionisation_energy": 7.61, "electron_affinity": 1.95}, "gap": 5.66}}, "change_in_the_crystal's_ionisation_energy_from_the_bare_film_as_the_faces'_mean": {"r²SCAN+rVV10": -1.07, "one-shot HSE06": -1.06, "HSE06": -1.07, "methods_agree_on_the_sign": "yes"}}, "r²SCAN+rVV10_structure": {"about": "Coordinations are Hoppe's effective ones, with their weighted bond lengths. An anion's charge is Bader's, with its hydrogens'. A face's anions are those down to 1.2 Å under its outer layer of cations.", "space_group_within_0.05_A": "P2_1/c", "its_cut_leaves_two_like_faces": true, "the_crystal": {"coordination": 6.8, "bond_A": 2.125, "bader_charge_e": 2.65, "anions": ["4 O on 3 cations at 2.08 Å, -1.30 e", "4 O on 4 cations at 2.19 Å, -1.35 e"]}, "layers_of_cations_from_the_top": {"coordination": [6.8, 6.7, 6.7, 6.7, 6.7, 6.8], "bond_A": [2.122, 2.124, 2.124, 2.124, 2.124, 2.121], "bader_charge_e": [2.68, 2.66, 2.65, 2.65, 2.66, 2.68]}, "spacings_between_them_A": [2.774, 2.256, 2.781, 2.256, 2.774], "their_changes_from_the_crystal's_percent": [-0.2, 0.8, 0.0, 0.8, -0.3], "each_face's_anions_and_any_foreign_ones_inside": {"top": ["2 O on 3 cations at 2.07 Å, -1.29 e", "4 OH on 2 cations at 2.18 Å, -0.69 e", "2 OH2 on 0 cations, -0.01 e"], "bottom": ["2 O on 3 cations at 2.07 Å, -1.29 e", "4 OH on 2 cations at 2.18 Å, -0.69 e", "2 OH2 on 0 cations, -0.01 e"]}, "cell_A": [[5.183, 0.0, 0.0], [0.0, 5.249, 0.0], [0.0, 0.0, 34.4]], "fractional_positions": {"H": "0.7870 0.5087 0.7964; 0.7129 0.0087 0.7964; 0.7631 0.3298 0.7610; 0.7365 0.8298 0.7610; 0.3700 0.8938 0.7494; 0.1296 0.3938 0.7494; 0.9345 0.6176 0.7135; 0.5648 0.1176 0.7135; 0.4345 0.0015 0.2865; 0.0647 0.5014 0.2865; 0.8697 0.7252 0.2506; 0.6295 0.2252 0.2506; 0.2364 0.7888 0.2391; 0.2630 0.2888 0.2390; 0.2870 0.1099 0.2036; 0.2125 0.6100 0.2036", "O": "0.6484 0.8483 0.7861; 0.8514 0.3482 0.7860; 0.3199 0.8795 0.7221; 0.1794 0.3795 0.7221; 0.8035 0.7512 0.7111; 0.6959 0.2512 0.7110; 0.1848 0.7532 0.6554; 0.3144 0.2532 0.6554; 0.6802 0.5576 0.6370; 0.8192 0.0578 0.6370; 0.2428 0.4944 0.5806; 0.2564 0.9945 0.5806; 0.7423 0.9689 0.5657; 0.7568 0.4689 0.5657; 0.1599 0.8875 0.5107; 0.3391 0.3876 0.5106; 0.6599 0.7328 0.4893; 0.8393 0.2328 0.4893; 0.2423 0.6512 0.4343; 0.2568 0.1512 0.4343; 0.7427 0.1253 0.4194; 0.7564 0.6253 0.4194; 0.1802 0.0619 0.3630; 0.3188 0.5620 0.3630; 0.6851 0.8658 0.3446; 0.8142 0.3658 0.3446; 0.3035 0.8679 0.2889; 0.1958 0.3678 0.2889; 0.8198 0.7394 0.2779; 0.6794 0.2394 0.2779; 0.1481 0.7703 0.2140; 0.3514 0.2703 0.2140", "Hf": "0.0361 0.0688 0.6866; 0.4633 0.5688 0.6866; 0.9610 0.7375 0.6060; 0.5382 0.2375 0.6060; 0.4588 0.7253 0.5404; 0.0404 0.2253 0.5404; 0.9588 0.8948 0.4596; 0.5404 0.3948 0.4596; 0.0381 0.3822 0.3940; 0.4610 0.8822 0.3940; 0.5359 0.5503 0.3134; 0.9632 0.0503 0.3134"}}, "notes_on_the_results": {"doubts": ["It lies on another cut of the crystal than the one that breaks the fewest bonds, on which it ended higher or left its phase. Like films may lie on either cut, and a difference between them can be mainly due to that.", "The bare film that its change counts from lies on another cut of the crystal, so that change includes rearranging the film from one cut to the other.", "Some of its molecules are on no cation, and can turn at little cost, so its levels and the vacuum's step are those of just one of many nearly tied arrangements."]}, "run_times": ["a crystal's r²SCAN+rVV10 relaxation in VASP, with steps from PET-MAD (12 atoms): 473 s on 16 vCPUs (AMD EPYC).", "a search of the faces with the learned potential PET-MAD, 7 runs (36 to 60 atoms): 113 to 814 s each on 16 vCPUs (AMD EPYC, Intel Xeon).", "a film's r²SCAN+rVV10 relaxation in VASP, with steps from PET-MAD, 9 runs (36 to 60 atoms): 467 to 1,431 s each on 16 vCPUs (AMD EPYC, Intel Xeon).", "relaxations with the learned potential PET-MAD, 5 runs (36 to 60 atoms): 23 to 44 s each on 8 vCPUs (AMD EPYC, Intel Xeon).", "a film's single points in VASP, in r²SCAN+rVV10, r²SCAN, PBEsol and the LDA, with Bader's charges by critic2, 2 runs (36 to 60 atoms): 401 to 490 s each on 16 vCPUs (AMD EPYC, Intel Xeon).", "a film's one-shot HSE06 single point in VASP, after one in r²SCAN+rVV10, 2 runs (36 to 60 atoms): 381 to 400 s each on 16 vCPUs (AMD EPYC).", "a film's HSE06 single point in VASP, after one in r²SCAN+rVV10, 2 runs (36 to 60 atoms): 1,178 to 1,381 s each on 32 vCPUs (AMD EPYC, Intel Xeon).", "a crystal's single points in VASP, in r²SCAN+rVV10, r²SCAN, PBEsol and the LDA, with Bader's charges by critic2 (12 atoms): 158 s on 8 vCPUs (AMD EPYC).", "a crystal's one-shot HSE06 single point in VASP, after one in r²SCAN+rVV10, 2 runs (12 atoms): 101 to 135 s each on 8 vCPUs (AMD EPYC).", "a crystal's HSE06 single point in VASP, after one in r²SCAN+rVV10 (12 atoms): 631 s on 16 vCPUs (AMD EPYC).", "a crystal's single points in VASP, in r²SCAN+rVV10, r²SCAN, PBEsol and the LDA, with Bader's charges by critic2 (12 atoms): 176 s on 16 vCPUs (AMD EPYC).", "a crystal's HSE06 single point in VASP, after one in r²SCAN+rVV10 (12 atoms): 583 s on 32 vCPUs (AMD EPYC).", "a molecule's r²SCAN+rVV10 relaxation in VASP, and its single points in the other functionals (3 atoms): 457 s on 16 vCPUs (AMD EPYC)."]}